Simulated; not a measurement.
{"material": "Pm-3m CoAl(110) on R-3m B₁₃C₂(01-12)", "family": "joints between two conductors", "design": {"substrate": "B13C2", "film": "CoAl", "fit": 1}, "method": "One abrupt interface between two stoichiometric slabs in vacuum, at 0 K, with the film strained to the substrate. Indices are on the axes of each space group's standard setting. Each crystal was relaxed beforehand in r²SCAN+rVV10 in VASP. The learned potential PET-MAD ranked its faces and endings, and with D3 chose the arrangement, and but for magnetic metals and some other magnets set the film's thinning and inner displacements and each slab's far face, which DFT holds as they are. r²SCAN+rVV10 in our DFT code (PAW, 480 eV, dipole correction) relaxed up to 6 Å on each side of the interface, and the same atoms of each slab alone, for up to three pairs of endings. The values are those of the pair with the highest work of separation less the cost of its two cuts, which is the potential's less what the bare slabs gain in DFT.", "check_against_measurements": {"summary": "The works were compared with published values for 30 pairs. The 6 pairs of solid elements, whose values rest on estimated surface energies, were 0.27 J/m² off (root mean square), but the 24 of a metal on a carbide, nitride or boride, mostly measured as liquid drops and then raised by 28% (the median by which the solid metals' calculated surface energies exceed their liquids' measured surface tensions), were 1.3 J/m² too high on average, and their differences hardly beat predicting none (1.15 against 1.26 J/m²). The work functions of 41 faces, nearly all of elements, were 0.31 eV off, and 0.11 eV too low on average. Works between other compounds, and the distance, are unchecked. About a fifth of the library was added after this comparison: most of its magnets, ordered alloys and semimetals, every crystal of over 24 atoms, and those with Pr, Nd or a noble gas.", "properties": {"work of separation": {"bar": "missed, with an error in a change of 1.18 J/m², against a bar of 0.45 and 1.44 for predicting no change", "least_change_taken_as_resolved": "1.45 J/m²"}, "contact potential": {"bar": "missed, with an error in a change of 0.41 eV, against a bar of 0.30 and 0.82 for predicting no change", "least_change_taken_as_resolved": "0.45 eV"}}}, "warnings": ["Nothing tests how far the two crystals would react in time, or whether this interface could be grown. Other faces, endings or oxygen contents can give very different values."], "substrate": {"formula": "B13C2", "space_group": "R-3m", "lattice_lengths_A": [5.644, 5.644, 12.078], "face": "(01-12)", "cells_in_the_ending": 1, "outer_planes_before_relaxing": "B₃, C at 0.6 Å, B₂ at 1.0 Å, B₃ at 1.5 Å", "on_the_relaxed_bare_face": "each element's outermost atom lies at a depth of 0.0 Å for B and 0.6 Å for C", "bare_work_function_eV": 5.25}, "film": {"formula": "CoAl", "space_group": "Pm-3m", "lattice_lengths_A": [2.817, 2.817, 2.817], "face": "(110)", "cells_in_the_ending": 1, "outer_planes_before_relaxing": "CoAl, CoAl at 2.0 Å", "on_the_relaxed_bare_face": "each element's outermost atom lies at a depth of 0.0 Å for Al and 0.2 Å for Co", "note": "The lattice lengths are the unstrained crystal's, and the bare levels the strained film's.", "bare_work_function_eV": 4.99}, "fit": "8 cells of CoAl(110) on 3 of B₁₃C₂(01-12), with [001] along [2-1-10], in 87.7 Å² and 231 atoms; the film is strained by +0.2% and −2.5% in the plane and +0.4% along its normal", "values": {"work_of_separation_J_per_m2": 3.68, "shortest_distance_across_A": 1.93, "contact_potential_eV": -0.26}, "standard_errors": {}, "definitions": {"work_of_separation_J_per_m2": "The energy to part the interface into two relaxed slabs, with the film still strained.", "shortest_distance_across_A": "The shortest distance between an atom of the substrate and one of the film.", "contact_potential_eV": "The film's work function less the substrate's, on the bare faces that join."}, "search": ["the learned potential PET-MAD, with D3's dispersion, relaxed 30 placings of 3 pairs of endings, and has a work of separation of 3.98 J/m² for this one", "B₁₃C₂ ends, before relaxing and in one cell of its face, in B₃, C at 0.6 Å, B₂ at 1.0 Å, B₃ at 1.5 Å", "CoAl ends, before relaxing and in one cell of its face, in CoAl, CoAl at 2.0 Å"], "other_endings": ["in the same DFT with B₁₃C₂ ending in C, B₂ at 0.4 Å, B₃ at 0.9 Å, B₂ at 1.4 Å, which ranks 0.33 J/m² behind: contact potential −0.95 eV and work of separation 3.54 J/m², with a bare work function of 5.94 eV for B₁₃C₂ and Co–B nearest across (its joined cell's furthest atom, of B, moved 1.11 Å)", "in the same DFT with B₁₃C₂ ending in B₃, B₃ at 1.2 Å, C at 1.6 Å, B₂ at 2.1 Å, which ranks 0.52 J/m² behind: contact potential −0.09 eV and work of separation 3.45 J/m², with a bare work function of 5.08 eV for B₁₃C₂ and Co–B nearest across (its joined cell's furthest atom, of Co, moved 0.82 Å)"], "bonding": "shortest distance across 1.93 Å (Co–B, the film's atom first); contacts within 1.17 times their covalent radii and 0.7 Å of both atoms' shortest: Co–B 14.8 per nm² at 1.93–2.37 Å, Co–C 3.4 per nm² at 2.07–2.27 Å, Al–B 9.1 per nm² at 2.12–2.27 Å", "structure": {"cell_A": [[0.0, 5.644, 0.0], [-15.538, 0.0, 0.0], [0.0, 0.0, 35.84]], "symbols": "B B B C B B B B B B B C B B B B B B C B B B B B B B C B B B B B B C B B B B B B B C B B B B B B C B B B B B B B C B B B B B B C B B B B B B B C B B B B B B C B B B B B B B C B B B B B B C B B B B B B B C B B B B B B C B B B B B B B C B B B B B B C B B B B B B B C B B B Co Al Co Al Co Al Co Al Co Al Co Al Co Al Co Al Co Al Co Al Co Al Co Al Co Al Co Al Co Al Co Al Co Al Co Al Co Al Co Al Co Al Co Al Co Al Co Al Co Al Co Al Co Al Co Al Co Al Co Al Co Al Co Al Co Al Co Al Co Al Co Al Co Al Co Al Co Al Co Al Co Al Co Al Co Al Co Al Co Al Co Al Co Al Co Al", "substrate_atoms": 135, "positions_from_the_learned_potential_A": [[-9.39, 2.83, 6.97], [-8.0, 2.02, 7.22], [-8.0, 3.63, 7.22], [-10.17, 0.0, 7.62], [-9.48, 1.35, 7.84], [-9.48, 4.3, 7.84], [-6.92, 2.82, 8.3], [-6.26, 0.0, 8.22], [-5.26, 2.82, 8.35], [-7.94, 4.29, 8.83], [-7.93, 1.35, 8.82], [-7.26, 0.0, 9.26], [-9.46, 3.72, 9.58], [-9.46, 1.93, 9.58], [-7.9, 2.82, 9.81], [-6.46, 0.0, 10.64], [-10.1, 4.73, 10.84], [-10.09, 0.91, 10.84], [-7.14, 2.82, 11.21], [-6.43, 4.19, 11.65], [-6.43, 1.45, 11.65], [-9.13, 0.0, 12.05], [-8.25, 2.82, 12.11], [-7.38, 0.0, 12.17], [-10.08, 1.45, 12.58], [-10.08, 4.19, 12.58], [-9.38, 2.82, 13.0], [-6.4, 0.9, 13.36], [-6.41, 4.74, 13.36], [-10.07, 5.64, 13.68], [-8.57, 2.82, 14.37], [-7.04, 1.91, 14.58], [-7.04, 3.73, 14.58], [-9.31, 5.64, 15.09], [-8.54, 1.36, 15.4], [-8.54, 4.28, 15.39], [-6.1, 2.82, 15.73], [-9.9, 0.0, 16.56], [-9.49, 2.82, 15.84], [-7.0, 4.29, 16.3], [-7.0, 1.35, 16.3], [-6.28, 5.64, 16.81], [-8.59, 3.86, 17.1], [-8.59, 1.78, 17.1], [-6.96, 2.82, 17.3], [-4.21, 2.83, 6.97], [-2.82, 2.02, 7.22], [-2.82, 3.63, 7.22], [-4.99, 0.0, 7.62], [-4.3, 1.35, 7.84], [-4.3, 4.3, 7.84], [-1.74, 2.82, 8.3], [-1.08, 0.0, 8.22], [-0.08, 2.82, 8.35], [-2.76, 4.29, 8.83], [-2.75, 1.35, 8.82], [-2.08, 0.0, 9.26], [-4.28, 3.72, 9.58], [-4.28, 1.93, 9.58], [-2.72, 2.82, 9.81], [-1.28, 0.0, 10.64], [-4.92, 4.73, 10.84], [-4.92, 0.91, 10.84], [-1.96, 2.82, 11.21], [-1.25, 4.19, 11.65], [-1.25, 1.45, 11.65], [-3.95, 0.0, 12.05], [-3.08, 2.82, 12.11], [-2.2, 0.0, 12.17], [-4.9, 1.45, 12.58], [-4.9, 4.19, 12.58], [-4.21, 2.82, 12.98], [-1.22, 0.91, 13.39], [-1.22, 4.74, 13.39], [-4.89, 5.64, 13.6], [-3.41, 2.82, 14.34], [-1.87, 1.92, 14.64], [-1.87, 3.72, 14.64], [-4.12, 5.64, 14.97], [-3.42, 1.37, 15.33], [-3.42, 4.28, 15.33], [-0.94, 2.82, 15.95], [-4.89, 0.0, 16.25], [-4.43, 2.82, 15.77], [-1.97, 4.28, 16.35], [-1.97, 1.36, 16.35], [-1.3, 5.64, 16.89], [-3.6, 3.72, 17.01], [-3.6, 1.92, 17.01], [-2.02, 2.82, 17.37], [-14.57, 2.83, 6.97], [-13.18, 2.02, 7.22], [-13.18, 3.63, 7.22], [-15.35, 0.0, 7.62], [-14.66, 1.35, 7.84], [-14.66, 4.3, 7.84], [-12.1, 2.82, 8.3], [-11.44, 0.0, 8.22], [-10.43, 2.82, 8.35], [-13.12, 4.29, 8.83], [-13.11, 1.35, 8.82], [-12.44, 0.0, 9.26], [-14.64, 3.72, 9.58], [-14.64, 1.93, 9.58], [-13.08, 2.82, 9.81], [-11.64, 0.0, 10.64], [-15.28, 4.73, 10.84], [-15.27, 0.91, 10.84], [-12.32, 2.82, 11.21], [-11.61, 4.19, 11.65], [-11.61, 1.45, 11.65], [-14.31, 0.0, 12.05], [-13.43, 2.82, 12.11], [-12.56, 0.0, 12.17], [-15.26, 1.45, 12.58], [-15.26, 4.19, 12.58], [-14.55, 2.82, 13.03], [-11.59, 0.9, 13.36], [-11.59, 4.74, 13.36], [-15.23, 5.64, 13.63], [-13.8, 2.82, 14.45], [-12.24, 1.91, 14.57], [-12.24, 3.74, 14.57], [-14.52, 5.64, 15.12], [-13.72, 1.36, 15.45], [-13.72, 4.28, 15.45], [-11.17, 2.82, 15.7], [-0.09, 0.0, 16.07], [-14.69, 2.82, 16.04], [-12.1, 4.3, 16.23], [-12.1, 1.34, 16.23], [-11.45, 5.64, 16.82], [-13.5, 3.7, 17.11], [-13.5, 1.94, 17.11], [-12.0, 2.82, 17.16], [-2.95, 0.0, 28.69], [-4.89, 1.42, 28.87], [-4.89, 0.0, 26.75], [-2.94, 1.41, 26.8], [-2.94, 0.0, 24.79], [-4.89, 1.41, 24.8], [-4.9, 0.0, 22.78], [-2.97, 1.41, 22.83], [-2.96, 0.0, 20.87], [-4.89, 1.42, 20.73], [-4.73, 0.0, 18.28], [-2.84, 1.39, 18.94], [-14.6, 0.0, 28.69], [-1.0, 1.42, 28.87], [-1.0, 0.0, 26.75], [-14.6, 1.41, 26.8], [-14.6, 0.0, 24.79], [-1.0, 1.41, 24.8], [-1.0, 0.0, 22.85], [-14.58, 1.42, 22.83], [-14.59, 0.0, 20.87], [-0.99, 1.4, 20.92], [-0.96, 0.0, 18.96], [-14.68, 1.41, 18.87], [-10.71, 0.0, 28.69], [-12.66, 1.42, 28.87], [-12.66, 0.0, 26.75], [-10.71, 1.41, 26.8], [-10.71, 0.0, 24.79], [-12.66, 1.41, 24.8], [-12.64, 0.0, 22.81], [-10.7, 1.41, 22.78], [-10.72, 0.0, 20.74], [-12.65, 1.39, 20.81], [-12.71, 0.0, 18.66], [-10.75, 1.44, 18.69], [-6.83, 0.0, 28.69], [-8.77, 1.42, 28.87], [-8.77, 0.0, 26.75], [-6.83, 1.41, 26.8], [-6.83, 0.0, 24.79], [-8.77, 1.41, 24.8], [-8.77, 0.0, 22.79], [-6.83, 1.42, 22.79], [-6.83, 0.0, 20.79], [-8.78, 1.39, 20.76], [-8.88, 0.0, 18.55], [-6.78, 1.28, 18.77], [-2.95, 2.82, 28.69], [-4.89, 4.24, 28.87], [-4.89, 2.83, 26.75], [-2.94, 4.24, 26.8], [-2.94, 2.83, 24.79], [-4.89, 4.24, 24.8], [-4.9, 2.83, 22.79], [-2.97, 4.24, 22.83], [-2.97, 2.82, 20.88], [-4.89, 4.23, 20.73], [-4.93, 2.82, 18.67], [-2.84, 4.26, 18.93], [-14.6, 2.82, 28.69], [-1.0, 4.24, 28.87], [-1.0, 2.83, 26.75], [-14.6, 4.24, 26.8], [-14.6, 2.83, 24.79], [-1.0, 4.24, 24.8], [-1.01, 2.83, 22.85], [-14.58, 4.23, 22.83], [-14.58, 2.83, 20.88], [-0.99, 4.25, 20.92], [-1.01, 2.82, 19.1], [-14.68, 4.24, 18.87], [-10.71, 2.82, 28.69], [-12.66, 4.24, 28.87], [-12.66, 2.83, 26.75], [-10.71, 4.24, 26.8], [-10.71, 2.83, 24.79], [-12.66, 4.24, 24.8], [-12.64, 2.83, 22.81], [-10.7, 4.24, 22.78], [-10.71, 2.83, 20.76], [-12.65, 4.27, 20.81], [-12.72, 2.83, 18.94], [-10.75, 4.22, 18.69], [-6.83, 2.82, 28.69], [-8.77, 4.24, 28.87], [-8.77, 2.83, 26.75], [-6.83, 4.24, 26.8], [-6.83, 2.83, 24.79], [-8.77, 4.24, 24.8], [-8.77, 2.83, 22.78], [-6.83, 4.23, 22.79], [-6.83, 2.82, 20.78], [-8.78, 4.26, 20.76], [-8.67, 2.82, 18.82], [-6.78, 4.37, 18.77]], "relaxed_positions_A": [[-9.39, 2.83, 6.97], [-8.0, 2.02, 7.22], [-8.0, 3.63, 7.22], [-10.17, 0.0, 7.62], [-9.48, 1.35, 7.84], [-9.48, 4.3, 7.84], [-6.92, 2.82, 8.3], [-6.26, 0.0, 8.22], [-5.26, 2.82, 8.35], [-7.94, 4.29, 8.83], [-7.93, 1.35, 8.82], [-7.26, 0.0, 9.26], [-9.46, 3.72, 9.58], [-9.46, 1.93, 9.58], [-7.9, 2.82, 9.81], [-6.46, 0.0, 10.64], [-10.1, 4.73, 10.84], [-10.09, 0.91, 10.84], [-7.14, 2.82, 11.21], [-6.43, 4.19, 11.65], [-6.43, 1.45, 11.65], [-9.13, 0.0, 12.05], [-8.25, 2.82, 12.11], [-7.38, 0.0, 12.17], [-10.08, 1.45, 12.58], [-10.08, 4.19, 12.58], [-9.37, 2.82, 13.02], [-6.42, 0.9, 13.37], [-6.42, 4.74, 13.37], [-10.07, 5.64, 13.67], [-8.58, 2.82, 14.41], [-7.05, 1.9, 14.59], [-7.05, 3.74, 14.59], [-9.33, 5.64, 15.12], [-8.54, 1.35, 15.45], [-8.54, 4.29, 15.45], [-6.08, 2.82, 15.74], [-9.91, 0.0, 16.58], [-9.49, 2.82, 15.94], [-6.97, 4.28, 16.32], [-6.97, 1.36, 16.33], [-6.26, 5.64, 16.86], [-8.55, 3.92, 17.16], [-8.55, 1.72, 17.16], [-6.84, 2.82, 17.31], [-4.21, 2.83, 6.97], [-2.82, 2.02, 7.22], [-2.82, 3.63, 7.22], [-4.99, 0.0, 7.62], [-4.3, 1.35, 7.84], [-4.3, 4.3, 7.84], [-1.74, 2.82, 8.3], [-1.08, 0.0, 8.22], [-0.08, 2.82, 8.35], [-2.76, 4.29, 8.83], [-2.75, 1.35, 8.82], [-2.08, 0.0, 9.26], [-4.28, 3.72, 9.58], [-4.28, 1.93, 9.58], [-2.72, 2.82, 9.81], [-1.28, 0.0, 10.64], [-4.92, 4.73, 10.84], [-4.92, 0.91, 10.84], [-1.96, 2.82, 11.21], [-1.25, 4.19, 11.65], [-1.25, 1.45, 11.65], [-3.95, 0.0, 12.05], [-3.08, 2.82, 12.11], [-2.2, 0.0, 12.17], [-4.9, 1.45, 12.58], [-4.9, 4.19, 12.58], [-4.2, 2.82, 12.99], [-1.23, 0.91, 13.4], [-1.23, 4.74, 13.4], [-4.89, 5.64, 13.59], [-3.41, 2.82, 14.36], [-1.88, 1.92, 14.65], [-1.88, 3.73, 14.65], [-4.14, 5.64, 14.98], [-3.42, 1.36, 15.37], [-3.42, 4.29, 15.37], [-0.94, 2.82, 15.96], [-4.94, 0.0, 16.2], [-4.42, 2.82, 15.78], [-1.96, 4.28, 16.37], [-1.96, 1.36, 16.37], [-1.29, 5.64, 16.92], [-3.6, 3.71, 17.03], [-3.6, 1.93, 17.03], [-2.01, 2.82, 17.39], [-14.57, 2.83, 6.97], [-13.18, 2.02, 7.22], [-13.18, 3.63, 7.22], [-15.35, 0.0, 7.62], [-14.66, 1.35, 7.84], [-14.66, 4.3, 7.84], [-12.1, 2.82, 8.3], [-11.44, 0.0, 8.22], [-10.43, 2.82, 8.35], [-13.12, 4.29, 8.83], [-13.11, 1.35, 8.82], [-12.44, 0.0, 9.26], [-14.64, 3.72, 9.58], [-14.64, 1.93, 9.58], [-13.08, 2.82, 9.81], [-11.64, 0.0, 10.64], [-15.28, 4.73, 10.84], [-15.27, 0.91, 10.84], [-12.32, 2.82, 11.21], [-11.61, 4.19, 11.65], [-11.61, 1.45, 11.65], [-14.31, 0.0, 12.05], [-13.43, 2.82, 12.11], [-12.56, 0.0, 12.17], [-15.26, 1.45, 12.58], [-15.26, 4.19, 12.58], [-14.54, 2.82, 13.04], [-11.6, 0.91, 13.37], [-11.6, 4.74, 13.37], [-15.23, 5.64, 13.63], [-13.79, 2.82, 14.47], [-12.22, 1.9, 14.61], [-12.22, 3.75, 14.61], [-14.53, 5.64, 15.12], [-13.74, 1.35, 15.48], [-13.74, 4.3, 15.48], [-11.17, 2.82, 15.77], [-0.1, -0.0, 16.09], [-14.7, 2.82, 16.04], [-12.12, 4.3, 16.28], [-12.12, 1.34, 16.28], [-11.46, 5.64, 16.89], [-13.54, 3.7, 17.15], [-13.54, 1.94, 17.15], [-12.07, 2.82, 17.21], [-2.99, 0.0, 28.76], [-4.93, 1.41, 28.93], [-4.93, 0.0, 26.82], [-2.99, 1.41, 26.86], [-2.99, 0.0, 24.85], [-4.93, 1.41, 24.86], [-4.95, 0.0, 22.81], [-3.02, 1.41, 22.87], [-3.01, 0.0, 20.88], [-4.94, 1.41, 20.75], [-4.74, 0.0, 18.41], [-2.86, 1.41, 18.95], [-14.65, 0.0, 28.76], [-1.05, 1.41, 28.93], [-1.05, 0.0, 26.82], [-14.65, 1.41, 26.86], [-14.65, 0.0, 24.85], [-1.05, 1.41, 24.86], [-1.06, 0.0, 22.89], [-14.63, 1.42, 22.88], [-14.63, 0.0, 20.93], [-1.04, 1.4, 20.94], [-1.0, 0.0, 18.97], [-14.71, 1.39, 18.92], [-10.76, 0.0, 28.76], [-12.7, 1.41, 28.93], [-12.7, 0.0, 26.82], [-10.76, 1.41, 26.86], [-10.76, 0.0, 24.85], [-12.7, 1.41, 24.86], [-12.69, 0.0, 22.86], [-10.75, 1.41, 22.84], [-10.76, 0.0, 20.8], [-12.7, 1.38, 20.87], [-12.74, 0.0, 18.76], [-10.82, 1.42, 18.72], [-6.88, 0.0, 28.76], [-8.82, 1.41, 28.93], [-8.82, 0.0, 26.82], [-6.88, 1.41, 26.86], [-6.88, 0.0, 24.85], [-8.82, 1.41, 24.86], [-8.82, 0.0, 22.83], [-6.88, 1.42, 22.83], [-6.88, 0.0, 20.83], [-8.82, 1.39, 20.79], [-8.91, 0.0, 18.57], [-6.83, 1.28, 18.78], [-2.99, 2.82, 28.76], [-4.93, 4.24, 28.93], [-4.93, 2.82, 26.82], [-2.99, 4.23, 26.86], [-2.99, 2.82, 24.85], [-4.93, 4.23, 24.86], [-4.95, 2.82, 22.83], [-3.02, 4.24, 22.87], [-3.02, 2.82, 20.91], [-4.94, 4.24, 20.75], [-5.0, 2.82, 18.73], [-2.86, 4.24, 18.95], [-14.65, 2.82, 28.76], [-1.05, 4.24, 28.93], [-1.05, 2.82, 26.82], [-14.65, 4.23, 26.86], [-14.65, 2.82, 24.85], [-1.05, 4.23, 24.86], [-1.06, 2.82, 22.89], [-14.63, 4.23, 22.88], [-14.63, 2.82, 20.93], [-1.04, 4.25, 20.94], [-1.02, 2.82, 19.12], [-14.71, 4.26, 18.92], [-10.76, 2.82, 28.76], [-12.7, 4.24, 28.93], [-12.7, 2.82, 26.82], [-10.76, 4.23, 26.86], [-10.76, 2.82, 24.85], [-12.7, 4.23, 24.86], [-12.68, 2.82, 22.87], [-10.75, 4.24, 22.84], [-10.75, 2.82, 20.82], [-12.7, 4.26, 20.87], [-12.76, 2.82, 19.01], [-10.82, 4.23, 18.72], [-6.88, 2.82, 28.76], [-8.82, 4.24, 28.93], [-8.82, 2.82, 26.82], [-6.88, 4.23, 26.86], [-6.88, 2.82, 24.85], [-8.82, 4.23, 24.86], [-8.81, 2.82, 22.82], [-6.88, 4.23, 22.83], [-6.88, 2.82, 20.81], [-8.82, 4.25, 20.79], [-8.83, 2.82, 18.83], [-6.83, 4.36, 18.78]], "largest_force_eV_per_A": 0.018}, "run_times": ["structure search with the learned potential PET-MAD and D3 (231 atoms): 937 s on 16 vCPUs (AMD EPYC).", "r²SCAN+rVV10 relaxation of a slab in our DFT code, 7 runs (96 to 231 atoms): 74 to 3,184 s each on 16 vCPUs (Intel Xeon).", "r²SCAN+rVV10 single point of a slab in our DFT code, 7 runs (96 to 231 atoms): 56 to 418 s each on 16 vCPUs (Intel Xeon)."]}